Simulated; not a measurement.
{"step": "AlHCl2* → AlHCl* + Cl*", "face": "Co(0001)", "about": "Part of a network of reactions for the thermal atomic layer deposition of Co on itself. The slab was cut from the crystal at rev-vdW-DF2's lattice (a = 2.478, c = 4.003 Å), and is 6.0 Å thick, with its lowest 50% of atoms held. It's a magnet in rev-vdW-DF2, with up to 1.7 μB on an atom, and the learned potentials that proposed its structures take no spin. In rev-vdW-DF2's tests of this slab with Cl, CO and an adatom, a finer k-mesh than the energies' moved an energy of adsorption by up to 0.02 eV (1.2%), a wider cell (where the site was the same) by 0.01 eV (0.7%), and more held layers by 0.02 eV (0.9%), where the percentages are of those energies' mean size. r²SCAN+rVV10 makes the clean slab a stronger magnet than rev-vdW-DF2 does (1.80 μB an atom against 1.67), and can stand apart on it: counted from CH₄ and H₂, it puts a C atom 0.67 eV higher, against at most 0.13 on the pure metals without spin.", "method": "Plane-wave PAW DFT in our DFT code. rev-vdW-DF2 made the structures and vibrations, from starts that learned potentials proposed, and r²SCAN+rVV10, optB88-vdW and RPBE are single points on those structures. optB88-vdW is close kin to rev-vdW-DF2, so their agreement shows little, and RPBE has no dispersion, so it binds large fragments too weakly. A star marks what is adsorbed. Each fragment is alone in its cell on a clean face, where a film that grows is crowded and rough. Energies are electronic, with no zero-point energy unless they say so. The slab is Co64, with its lowest 32 atoms held, in a cell of 0.85 nm² by 22.5 Å, with a dipole correction. Its k-mesh is 2×2 shifted for structures and 3×3 shifted for energies, which are extrapolated from a Gaussian smearing of 0.2 eV. Each energy had a search for lower electronic states. rev-vdW-DF2's also tested for a magnet, and the other methods have spin only where it found one. Wavenumbers are with the slab held still, so by the reduced mass the stretch of a bond to one of its atoms is too low, by up to about half where that atom is much the lighter. Reactants and products are each at their lowest found, and apart, from runs that aren't among those timed here. Free molecules and solids were relaxed in rev-vdW-DF2 too, in cells and meshes of their own, and each method has one cutoff for them and the slab. Atoms count as bonded within 1.22 times the sum of their covalent radii plus 0.1 Å, and hollows of different stacking aren't told apart.", "search": "The learned potential PET-MAD began 18 scans and 40 guesses with the bonds half made, and refined the lowest, which it also tried at 24 other places. Another learned potential climbed from 32 copies of the lowest tops. A second search began from a low pose of AlHCl2* that DFT had relaxed, and DFT also tried pulling that apart. DFT tried 6 of the lowest paths, and a lower one may exist. Moves between sites and conformers are taken to be faster than the step. One calculator jumped between all these structures, which is the likely cause of any warning on its trajectory's energy.", "known_errors": ["Against 15 barriers of small molecules on Ru, Rh, Ir and NiAl, derived from measurements (three are those of functionals that match molecular beams, one of them RPBE), the mean absolute error was 0.41 eV (46% of the mean size) in rev-vdW-DF2, 0.50 (55%) in r²SCAN+rVV10, 0.35 (39%) in optB88-vdW and 0.16 (18%) in RPBE. On average rev-vdW-DF2 put the 7 from the gas 0.56 eV (77%) too low, the 5 splittings on the surface 0.29 eV (31%) too low and the 3 recombinations 0.28 eV (22%) too high. In rev-vdW-DF2, 29 differences between them of over 0.2 eV (0.87 on average) were 58% off, and 86% had the right sign. So rev-vdW-DF2 missed our pass mark (0.2 eV and 25%, with differences under 50% off and 85% right in sign). RPBE met it. Trends between faces are barely tested. No measured case had a halogen, a precursor or a large ligand, or was on Mo or a silicide.", "In all 26 whole reactions that were checked against tabulated enthalpies (of metal halides, carbonyls and RuO₄), all four methods put the way from the gaseous precursor to the film too far uphill, by a mean 1.6 to 1.9 eV a molecule (47% to 57% of the mean size). Their spread doesn't show this error, and how it's shared among the steps is unknown.", "A random 162 steps were searched again on PET-MAD alone, about three times as hard and from another seed. In rev-vdW-DF2 its top was over 0.1 eV lower (about 14% of a typical barrier) in 24, and that much higher in 11. Only 10 of the lower ones were converged saddles that lead to the products, and those were at most 0.5 eV lower.", "As a test of the program alone, VASP made r²SCAN+rVV10 single points on the same structures for 1099 steps of smaller fragments without spin. Its barriers differed from our DFT code's by a mean 0.004 eV (0.6% of their mean size), and by at most 0.03."], "top_above_the_reactants_eV": {"rev-vdW-DF2": 0.01, "r²SCAN+rVV10": 0.07, "optB88-vdW": 0.02, "RPBE": 0.04, "range": "0.06 eV, of values near zero (0.06 eV without RPBE)"}, "top_above_the_free_molecule_eV": {"rev-vdW-DF2": -1.8, "r²SCAN+rVV10": -2.01, "optB88-vdW": -1.71, "RPBE": -0.52, "range": "1.49 eV, 99% of their mean size (0.30 eV without RPBE)", "signs": "agree"}, "reaction_energy_eV": {"rev-vdW-DF2": -0.03, "r²SCAN+rVV10": -0.06, "optB88-vdW": -0.04, "RPBE": -0.11, "range": "0.08 eV, of values near zero (0.03 eV without RPBE)", "signs": "too near zero to tell"}, "rates": {"about": "By transition-state theory, at kT/h over the highest in free energy of the top and the two sides, with no tunnelling, diffusion or count of equivalent paths. Where two fragments meet, a constant is per site, and is to be multiplied by both coverages. The adsorbate's atoms vibrate harmonically on a rigid slab, with imaginary modes and those under 50 cm⁻¹ raised to that, which understates the entropy of what is loosely bound.", "°C": [200, 300, 400], "forward": {"rev-vdW-DF2_zero_point_change_to_the_top_eV": -0.01, "rev-vdW-DF2_prefactor_over_the_top_at_300_°C_per_s": "2.1e+12", "log10_rate_constant_per_s": {"rev-vdW-DF2": [12.3, 12.3, 12.3], "r²SCAN+rVV10": [11.6, 11.7, 11.8], "optB88-vdW": [12.2, 12.2, 12.3], "RPBE": [11.9, 12.0, 12.0], "range": [0.7, 0.6, 0.5], "range_without_RPBE": [0.7, 0.6, 0.5]}}, "backward": {"rev-vdW-DF2_zero_point_change_to_the_top_eV": 0.0, "rev-vdW-DF2_prefactor_over_the_top_at_300_°C_per_s": "1.8e+12", "log10_rate_constant_per_s": {"rev-vdW-DF2": [11.9, 11.9, 12.0], "r²SCAN+rVV10": [10.9, 11.1, 11.3], "optB88-vdW": [11.7, 11.8, 11.9], "RPBE": [10.6, 10.9, 11.1], "range": [1.3, 1.0, 0.9], "range_without_RPBE": [1.0, 0.8, 0.7]}}, "from_the_gas": {"about": "Of an ideal gas that is trapped at every collision, and then either leaves or takes this step, on 15 sites a nm².", "collisions_per_site_and_s_at_10_Pa": [8100.0, 7400.0, 6800.0], "log10_chance_per_collision": {"rev-vdW-DF2": [0.0, 0.0, 0.0], "r²SCAN+rVV10": [0.0, 0.0, 0.0], "optB88-vdW": [0.0, 0.0, 0.0], "RPBE": [0.0, -0.2, -0.5], "range": [0.0, 0.2, 0.5], "range_without_RPBE": [0.0, 0.0, 0.0]}}}, "in_rev-vdW-DF2": {"apart": {"AlHCl2*": "Al to 3 Co; Cl to 3 Co; Cl to 1 Co", "AlHCl*": "Al to 3 Co; Cl to 1 Co", "Cl*": "Cl to 3 Co"}, "along_the_path": {"before": {"eV_against_the_top_on_the_structures_mesh": 0.0, "parting_Al1–Cl3_Å": 2.95, "bonded": "Al to 3 Co; Cl to 1 Co; Cl to 3 Co"}, "top": {"eV_against_the_top_on_the_structures_mesh": 0.0, "parting_Al1–Cl3_Å": 3.05, "bonded": "Al to 3 Co; Cl to 1 Co; Cl to 3 Co"}, "after": {"eV_against_the_top_on_the_structures_mesh": -0.12, "parting_Al1–Cl3_Å": 2.96, "bonded": "Al to 3 Co; Cl to 3 Co (×2)"}}, "at_the_top": {"bonds_to_the_slab_Å": {"Al1–Co(s)": [2.32, 2.6, 2.68], "Cl2–Co(s)": [2.42], "Cl3–Co(s)": [2.34, 2.36, 2.38]}, "own_bonds_Å": {"Al1–Cl2": 2.36, "Al1–H4": 1.58}, "bader_charge_e": -0.02, "bader_charges_e": {"Al1": 1.87, "Cl2": -0.69, "Cl3": -0.54, "H4": -0.67}, "work_function_eV": {"clean": 5.21, "with_it": 5.17}, "d_band_centre_of_the_bonded_atoms_when_clean_eV": -1.39, "moment_of_the_cell_μB": {"clean": 106.89, "with_it": 105.96}, "largest_move_of_a_slab_atom_Å": 0.08, "wavenumbers_cm-1": "21 45 75 114 122 135 210 266 292 409 535 1889", "structure_Å": "Al1 0.00 0.00 2.04; Cl2 0.12 -2.34 2.27; Cl3 3.04 -0.11 1.90; H4 0.02 0.51 3.53; Co(s) 1.71 0.64 0.08; Co(s) -0.77 0.67 -0.05; Co(s) 0.48 -1.55 0.00; Co(s) 3.01 -1.54 0.03; Co(s) 4.24 0.65 0.04"}}, "notes": ["No barrier was sought between the gas and its adsorbed state."], "doubts": ["Some of these results are doubtful; see the notes after them."], "notes_on_the_results": {"doubts": ["On a rigid slab the saddle has no imaginary mode, so its lowest one is left out of the rates."]}, "run_times": ["a search for a fragment's poses with the learned potential PET-MAD (68 atoms): 546 s on 16 vCPUs (AMD EPYC).", "a search for a step's saddles with the learned potential PET-MAD, 2 runs (68 atoms): 777 to 923 s each on 16 vCPUs (Intel Xeon).", "rev-vdW-DF2 search for a saddle and its ends in our DFT code, with the learned potential PET-MAD choosing the steps, 8 runs (68 atoms): 332 to 3,793 s each on 16 vCPUs (AMD EPYC, Intel Xeon).", "rev-vdW-DF2 relaxation of a slab in our DFT code (64 atoms): 82 s on 16 vCPUs (Intel Xeon).", "rev-vdW-DF2 single point on a slab in our DFT code, with a search for lower electronic states, 3 runs (64 to 68 atoms): 138 to 374 s each on 16 vCPUs (Intel Xeon).", "r²SCAN+rVV10 single point on a slab in our DFT code, with a search for lower electronic states, 2 runs (64 to 68 atoms): 241 to 338 s each on 16 vCPUs (AMD EPYC).", "optB88-vdW single point on a slab in our DFT code, with a search for lower electronic states, 2 runs (64 to 68 atoms): 114 to 277 s each on 16 vCPUs (AMD EPYC, Intel Xeon).", "RPBE single point on a slab in our DFT code, with a search for lower electronic states, 2 runs (64 to 68 atoms): 120 to 124 s each on 16 vCPUs (AMD EPYC).", "searches for saddles and their ends with a learned potential, and not DFT (68 atoms): 23 s on one shared H100.", "rev-vdW-DF2 force constants of an adsorbate by finite differences in our DFT code (68 atoms): 413 s on 16 vCPUs (AMD EPYC)."]}